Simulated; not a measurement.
{"formula": "CoWTeO6", "space_group": "P2_12_12", "property": "magnetic ground state among collinear orders", "method": {"name": "r²SCAN+U+rVV10 (U = 2.3 eV on Co and 3 eV on W)", "program": "dft", "known_error": "On oxides and halides with a U in our tests, it told rightly whether a magnet has a net moment or is an antiferromagnet in 158 of 184, missed measured ordered moments by 0.3 μB on average, and gave an order to 10 of 11 that really have none. Its competing phases and elements may have used any of our builds. Put on one zero, their energies agreed within 0.13 meV per atom in nine of ten, but about one magnetic run in fifty ended in another state."}, "notes": ["The moments are spins alone, and a site's is that within a sphere whose radius is about 0.4 of its atom's shortest bond.", "The values with spin–orbit coupling rest on a further run, with no atom moved and the spins started along c. All the others leave it out.", "In our tests on oxides, the gap in r²SCAN with a U missed measured ones by 0.5 eV on average, and was about as often too wide as too narrow."], "caution": "Some of these results are doubtful; see the notes after them.", "structure": {"cell": {"a": 5.071, "b": 5.213, "c": 8.72}, "sites": [["Co", "2a", 0, 0, 0.0214], ["W", "2b", 0, 0.5, 0.6922], ["Te", "2b", 0, 0.5, 0.2528], ["O", "4c", 0.1613, 0.2894, 0.571], ["O", "4c", 0.2192, 0.6838, 0.1114], ["O", "4c", 0.2464, 0.1883, 0.2025]], "relaxed_in": "r²SCAN+U+rVV10 (U = 2.3 eV on Co and 3 eV on W)", "starting_structure": "a calculated one from the Open Quantum Materials Database"}, "values": {"magnetic_order": "antiferromagnetic", "kind_of_order_is_decided_in_this_method": true, "net_moment_μB_per_formula_unit": 0.0, "site_moments_μB": {"Co": [2.62, -2.62]}, "with_spin_orbit": {"sizes_of_spin_moments_μB": {"Co": 2.62}}, "without_it_on_the_same_k_points": {"sizes_of_spin_moments_μB": {"Co": 2.62}}, "list_of_orders": [{"order": "spins opposed in all of the Co–Co pairs at 3.66 Å, none at 5.07 Å and all at 8.72 Å", "energy_meV_per_magnetic_atom": -12.0}, {"order": "the ground state's order (spins opposed in all of the Co–Co pairs at 3.66 Å, none at 5.07 Å and none at 8.72 Å)", "energy_meV_per_magnetic_atom": -12.0}, {"order": "spins opposed in half of the Co–Co pairs at 3.66 Å, all at 5.07 Å and all at 8.72 Å", "energy_meV_per_magnetic_atom": -6.6}, {"order": "spins opposed in half of the Co–Co pairs at 3.66 Å, all at 5.07 Å and none at 8.72 Å", "energy_meV_per_magnetic_atom": -6.6}, {"order": "parallel spins", "energy_meV_per_magnetic_atom": 0}]}, "ground_state": {"method": "r²SCAN+U+rVV10", "program": "dft", "energy_above_hull_meV_per_atom": 57}, "notes_on_the_results": {"notes": ["By their coarse meshes of k-points, the list's energies can be several meV off.", "Spins are opposed in all of the Co–Co pairs at 3.66 Å and in none at 5.07 Å. The spins form alternating (010) layers, 2.6 Å apart.", "This is the lowest state found from 11 collinear starts. The list's distances and energies, per Co, are from rougher runs with fewer k-points, on the structure relaxed from parallel spins. With the two compared states relaxed and with the full k-points, this state lies 12.2 meV per Co below parallel spins. The list leaves out further states, from −6.4 up.", "The electrons with a U may settle in several states, and this is the lowest that a search found in this cell."]}}